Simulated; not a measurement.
{"formula": "TiNbSn4", "space_group": "I4/mcm", "property": "relaxed structure and formation energy", "method": {"name": "r²SCAN", "program": "dft", "known_error": "On alloys and other crystals with few anions or none in our tests, it missed measured formation enthalpies by 0.05 eV per atom and volumes by 1.5% on average. Its competing phases and elements may have used any of our builds. Put on one zero, their energies agreed within 0.13 meV per atom in nine of ten, but about one magnetic run in fifty ended in another state."}, "notes": ["A learned potential took the relaxation's first steps, and DFT finished it. No distortion of lower symmetry was looked for, except any that an order of spins or orbitals brings, so the crystal may be unstable against one.", "The values with spin–orbit coupling rest on a further run, with no atom moved. All the others leave it out.", "The hull is built from a list of measured and predicted phases of these elements, in the same method. Most of those were relaxed by a learned potential and then loosely by DFT, which in a few left the potential's cell as it was.", "In our tests the cohesive energies of 22 transition metals missed by 0.4 eV per atom on average, and a compound carries its elements' errors in proportion.", "The states at the Fermi level are averaged over about 0.1 eV.", "The formation energy is relative to ω-Ti (lower in r²SCAN than its usual form), bcc Nb and grey Sn.", "Our list of phases has no other structure of this formula, so none was compared.", "r²SCAN puts grey tin, the reference for Sn, about 0.1 eV per atom too far below white tin, the metal (against the real difference in Mehl et al., arXiv:2010.07168). So a metal's formation energy can be about 0.1 eV too high for each Sn atom, as our fit to measured intermetallics also finds, with a wide scatter. That changes its energy above the hull only where elemental Sn is a competing phase."], "values": {"formation_energy_eV_per_atom": -0.135, "energy_above_hull_meV_per_atom": 48, "cohesive_energy_eV_per_atom": 4.16, "band_gap_eV": 0.0, "states_at_fermi_level_per_eV_per_atom": 0.65, "unenhanced_sommerfeld_coefficient_mJ_per_K2_per_mol_of_atoms": 1.52, "density_g_per_cm3": 7.53, "volume_Å3_per_atom": 22.63, "magnetic_order": "none", "formation_energy_with_spin_orbit_eV_per_atom": -0.134, "band_gap_with_spin_orbit_eV": 0.0, "states_at_fermi_level_with_spin_orbit_per_eV_per_atom": 0.64, "dimensions_of_bonding": 3, "is_polar": false, "nearest_neighbours_Å": {"Ti–Nb": 2.83, "Nb–Sn": 2.93}, "neighbours": {"Ti": "2 Nb at 2.83 Å and 8 Sn at 3.01 Å", "Nb": "2 Ti at 2.83 Å and 8 Sn at 2.93 Å", "Sn": "2 Nb at 2.93 Å, 5 Sn at 2.99 to 3.45 Å and 2 Ti at 3.01 Å"}, "lowest_mixture_of_other_formulas": [{"formula": "NbSn2", "space_group": "Fddd", "share_of_atoms": 0.5, "formation_energy_eV_per_atom": -0.114, "structure_is_from": "the Materials Project"}, {"formula": "Ti2Sn3", "space_group": "Cmce", "share_of_atoms": 0.417, "formation_energy_eV_per_atom": -0.303, "structure_is_from": "the Materials Project"}, {"formula": "Sn", "share_of_atoms": 0.083}], "energy_above_that_mixture_meV_per_atom": 48}, "structure": {"cell": {"a": 6.923, "c": 11.332}, "sites": [["Ti", "4c", 0, 0, 0], ["Nb", "4a", 0, 0, 0.25], ["Sn", "16l", 0.1579, 0.6579, 0.1321]], "relaxed_in": "r²SCAN", "before_relaxation": {"source": "a calculated one from the Alexandria database", "space_group": "I4/mcm", "cell": {"a": 6.934, "c": 11.425}, "sites": [["Ti", "4c", 0, 0, 0], ["Nb", "4a", 0, 0, 0.25], ["Sn", "16l", 0.1587, 0.6587, 0.1315]]}}, "notes_on_the_results": {"notes": ["No lower state came from starting with parallel or opposed spins."]}, "run_times": {"relaxation_and_ground_state": ["The learned potential PET-MAD, first guess at the structure, which DFT may not use (12 atoms): 14 s on 4 vCPUs (AMD EPYC).", "r²SCAN single point, 8 runs (12 atoms): from 11 s (5×5×5 k-mesh, light settings) to 26 s (5×5×5 k-mesh, spin-polarised, light settings) on 4 vCPUs (AMD EPYC), summing to 2.5 min.", "r²SCAN single point, 4 runs (24 atoms, 64 k-points, spin-polarised, light settings): 17 to 22 s each on 16 vCPUs, summing to 80 s.", "r²SCAN relaxation, 2 runs (12 atoms): 11 s (144 k-points, 6 steps) and 16 s (7×7×7 k-mesh, 5 steps) on 16 vCPUs (AMD EPYC).", "r²SCAN single point with band energies (12 atoms, 200 k-points, bands at 90 k-points): 14 s on 16 vCPUs (AMD EPYC).", "r²SCAN single point with density of states (12 atoms, 75 k-points, 600-point k-mesh for the density of states): 18 s on 4 vCPUs (AMD EPYC).", "r²SCAN+SOC single point with density of states (12 atoms, 75 k-points, 600-point k-mesh for the density of states): 32 s on 16 vCPUs (AMD EPYC).", "Together these used 53 vCPU-minutes."]}}